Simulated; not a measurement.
{"material": "amorphous SiO₂/largely crystalline HfO₂ with an oxide layer of 75% Lu and 25% Ca", "family": "dipole layers between amorphous silica and largely crystalline hafnia", "design": {"dopant": "Ca", "codopant": "Lu", "share": 75}, "added_cations_1e14_per_cm2": {"Ca": 1.81, "Lu": 5.44}, "method": "Learned potentials made this structure. NEP89 quenched the two films, and PET-MAD relaxed them, and then, with every mass set to 25 u, melted the middle of the stack at 5000 K, held it at 3200 K for 4.5 ps, cooled it to 1400 K in 9 ps and then to 100 K, and relaxed it. r²SCAN at 500 eV (PAW, Γ point, dipole correction) then relaxed it for up to 12 steps, towards 0.12 eV/Å. Atoms tagged 0 stayed where the potentials put them, and those tagged 2 moved as one body. The undoped stacks' and crystalline oxides' values were calculated beforehand in the DFT code, with the same PAW files. A threshold shift is the vacuum step of a blank, which is the same stack with a layer of HfO₂, less this stack's.", "check_against_measurements": "This method missed its check: for six elements, differences between mean shifts were 0.32 V off, where 0.25 was allowed and predicting no change gives 0.44. That supports a large change's direction, and not its size. The other quantities are unchecked. No measured shift was compared for Ca. No measured shift was compared for Lu.", "limits": "There is no silicon channel, gate metal or fixed charge, and the layer was put at the interface by hand. The potentials have no explicit long-range electrostatics. PET-MAD's energies favour large dipoles more than r²SCAN's do, so it probably exaggerates differences between layers. The slab's free faces can set its gap. The melt's height is fixed by an assumed volume for each oxide, which the added thickness mostly repeats.", "note": "This is one small glass. Its step scatters from glass to glass by 0.6 to 1.2 V, depending on the layer, so only the mean of many is a prediction. A state's shares are as the DFT code divides it among the atoms, and another division would give other shares.", "zero_of_the_shifts": "The blank only adds HfO₂ to HfO₂, which should shift nothing, yet its vacuum step lies 0.26 ± 0.05 V from that of the stack with no layer, for an unknown cause. So the zero of these shifts is unsure by about that much, and those from the blank were mostly more negative than the measured ones.", "threshold_shift_of_all_cells_V": {"mean": -0.442, "standard_error": 0.078, "cells": 128, "mean_from_the_stack_with_no_layer": -0.178}, "r2SCAN": {"vacuum_step_hafnia_less_silica_eV": -2.135, "slab_gap_eV": 3.712, "highest_filled_state_shares": {"Si": 0.02, "O": 0.92, "Hf": 0.0, "Lu": 0.06, "Ca": 0.0}, "lowest_empty_state_shares": {"Si": 0.0, "O": 0.41, "Hf": 0.59, "Lu": 0.0, "Ca": 0.0}, "threshold_shift_V": -0.006, "largest_force_left_eV_per_angstrom": 0.318, "dopants": {"Ca": {"effective_coordination_number": 5.54, "oxygen_bond_angstrom": 2.429, "share_of_its_oxygens_on_Si": 0.82, "share_of_its_oxygens_on_Hf": 0.27}, "Lu": {"effective_coordination_number": 5.3, "oxygen_bond_angstrom": 2.211, "share_of_its_oxygens_on_Si": 0.67, "share_of_its_oxygens_on_Hf": 0.41}}, "Si_O_Si_bridges": 37, "oxygens_on_one_Si": 22, "O_O_bonds": 0}, "structure_from_the_learned_potentials": {"cell_angstrom": [10.5, 10.5, 29.0], "elements": "Si Si O O O Si O Si Si O O Si O O Si O O O O O O Si O O Si Si Si Si O O O Si O O O O Si O Si O O O O O Si O O O Si O O Si O Si O O Si O O O Si O Si O O O O O Si O Si O Hf O Hf O O O O O O O O O Hf Hf Hf Hf O O O O O O O Hf Hf Hf O O O O O Hf Hf O O O O Hf O Hf O O O Hf O Hf Hf O Hf O O Hf O O O O Hf Hf Hf O Hf O O O O O Hf O Hf O O O Lu O O O Lu Lu O O O Lu O Ca O O Ca O O Lu Lu", "tags": "1101001110111000010010110100001001100010000000110111110001011111001110111111111111212121212221121122212222212222121221221212122121211121211112221111111111111111111", "positions_angstrom": [[7.427, 6.062, 14.802], [5.716, 7.515, 9.547], [6.332, 1.3, 5.24], [10.41, 5.569, 12.492], [5.314, 8.679, 8.447], [4.929, 1.329, 6.094], [9.427, 9.754, 14.06], [7.922, 3.858, 10.617], [9.975, 9.856, 15.662], [9.841, 3.925, 6.967], [6.512, 3.161, 11.062], [7.958, 10.14, 13.339], [2.456, 0.283, 11.843], [1.359, 10.039, 5.486], [8.41, 9.022, 7.434], [3.289, 8.158, 5.667], [5.456, 6.79, 6.463], [9.177, 2.952, 11.121], [3.045, 9.826, 7.679], [9.927, 9.384, 7.005], [4.514, 6.585, 10.071], [8.284, 3.799, 7.428], [3.796, 8.424, 14.868], [1.834, 2.145, 16.268], [10.483, 0.13, 6.132], [9.038, 6.282, 12.195], [7.74, 1.018, 6.014], [6.879, 6.454, 7.158], [4.402, 2.863, 6.174], [0.426, 1.409, 7.002], [1.169, 3.106, 11.548], [3.821, 6.833, 6.446], [3.861, 0.31, 5.403], [4.816, 1.245, 12.124], [1.778, 3.935, 14.076], [8.003, 7.577, 6.829], [0.567, 2.962, 7.393], [3.082, 6.84, 7.924], [0.167, 2.376, 10.505], [7.867, 2.301, 7.001], [8.279, 9.181, 9.026], [9.19, 0.723, 5.26], [6.716, 6.516, 8.777], [3.444, 5.372, 5.819], [4.472, 10.071, 8.453], [1.948, 3.514, 6.819], [6.682, 9.283, 13.837], [4.225, 0.142, 9.902], [2.856, 9.693, 6.049], [1.979, 6.694, 15.816], [7.753, 1.2, 13.619], [3.377, 5.795, 9.136], [6.617, 8.118, 10.765], [1.766, 0.93, 15.163], [8.104, 3.951, 9.02], [0.556, 2.949, 9.011], [3.469, 4.04, 6.769], [8.352, 6.747, 13.638], [7.447, 10.14, 6.796], [9.194, 7.585, 11.167], [5.285, 2.862, 12.063], [0.081, 0.81, 10.777], [3.98, 10.435, 11.469], [5.668, 2.956, 13.65], [3.98, 4.497, 8.274], [5.157, 0.792, 7.627], [2.149, 5.531, 10.066], [8.345, 9.875, 11.729], [2.478, 7.589, 14.389], [7.414, 4.981, 6.733], [8.134, 8.708, 10.603], [7.988, 5.264, 11.43], [7.624, 4.606, 19.631], [0.773, 1.286, 13.858], [6.299, 7.311, 18.07], [7.541, 3.37, 18.137], [5.806, 0.466, 19.967], [5.958, 3.301, 20.166], [7.623, 8.795, 18.16], [7.853, 4.498, 15.139], [3.892, 0.738, 18.374], [9.297, 0.604, 19.84], [2.447, 9.578, 23.752], [5.746, 5.692, 19.161], [2.444, 2.894, 22.226], [2.499, 2.22, 18.186], [5.944, 8.143, 22.232], [9.464, 7.794, 18.151], [4.195, 6.74, 21.746], [5.998, 8.41, 20.103], [9.446, 9.574, 23.756], [7.694, 9.262, 21.939], [2.444, 1.518, 23.698], [2.461, 8.968, 20.102], [9.446, 0.731, 16.313], [4.197, 0.229, 23.323], [5.837, 3.889, 15.323], [5.837, 1.988, 18.415], [2.445, 6.768, 23.701], [0.695, 9.262, 21.936], [0.698, 6.741, 21.745], [8.135, 6.29, 18.693], [0.695, 4.012, 21.933], [5.945, 2.895, 22.226], [7.696, 0.228, 23.324], [2.443, 4.327, 23.753], [7.693, 6.742, 21.745], [2.726, 5.924, 19.38], [4.194, 1.491, 21.742], [7.695, 5.478, 23.325], [0.697, 1.49, 21.74], [9.445, 2.894, 22.226], [9.442, 8.595, 20.118], [5.946, 4.323, 23.755], [4.069, 4.581, 15.894], [4.195, 5.478, 23.327], [7.696, 1.49, 21.742], [2.178, 4.616, 15.821], [0.696, 5.478, 23.324], [9.446, 6.765, 23.699], [0.547, 10.073, 19.885], [4.195, 4.012, 21.938], [4.21, 3.413, 18.291], [9.445, 8.144, 22.23], [4.393, 8.241, 18.077], [4.198, 9.264, 21.935], [9.445, 1.514, 23.695], [9.558, 3.869, 19.92], [2.446, 8.145, 22.229], [4.339, 9.604, 19.615], [0.696, 0.229, 23.322], [5.743, 2.183, 16.349], [4.191, 4.638, 19.832], [0.942, 1.236, 18.824], [5.944, 9.572, 23.76], [5.957, 5.811, 14.134], [9.446, 4.325, 23.753], [2.389, 3.352, 20.105], [7.588, 10.031, 19.767], [3.13, 6.466, 13.374], [0.896, 4.82, 19.555], [5.946, 1.512, 23.693], [7.696, 4.012, 21.936], [5.942, 6.763, 23.701], [2.25, 7.558, 17.974], [1.351, 8.372, 13.552], [1.356, 4.052, 17.747], [0.684, 8.993, 18.248], [9.243, 1.85, 18.07], [5.112, 7.714, 13.411], [7.424, 0.812, 18.172], [3.918, 3.674, 11.884], [4.425, 9.027, 11.97], [1.944, 5.172, 12.083], [0.372, 6.389, 18.464], [5.476, 0.655, 14.593], [1.138, 10.038, 15.714], [7.007, 6.807, 16.218], [9.38, 2.774, 13.604], [3.245, 0.959, 14.537], [9.582, 8.425, 16.274], [0.54, 9.991, 12.431], [2.586, 2.211, 12.829]]}, "structure_after_r2SCAN": {"cell_angstrom": [10.5, 10.5, 29.0], "elements": "Si Si O O O Si O Si Si O O Si O O Si O O O O O O Si O O Si Si Si Si O O O Si O O O O Si O Si O O O O O Si O O O Si O O Si O Si O O Si O O O Si O Si O O O O O Si O Si O Hf O Hf O O O O O O O O O Hf Hf Hf Hf O O O O O O O Hf Hf Hf O O O O O Hf Hf O O O O Hf O Hf O O O Hf O Hf Hf O Hf O O Hf O O O O Hf Hf Hf O Hf O O O O O Hf O Hf O O O Lu O O O Lu Lu O O O Lu O Ca O O Ca O O Lu Lu", "tags": "1101001110111000010010110100001001100010000000110111110001011111001110111111111111212121212221121122212222212222121221221212122121211121211112221111111111111111111", "positions_angstrom": [[7.494, 6.326, 14.727], [5.717, 7.517, 9.544], [6.332, 1.3, 5.24], [10.378, 5.519, 12.431], [5.314, 8.679, 8.447], [4.929, 1.329, 6.094], [9.535, 9.934, 14.018], [7.905, 3.888, 10.594], [10.18, 10.04, 15.57], [9.841, 3.925, 6.967], [6.459, 3.225, 10.904], [8.051, 10.287, 13.319], [2.489, 0.315, 11.747], [1.359, 10.039, 5.486], [8.41, 9.022, 7.434], [3.289, 8.158, 5.667], [5.456, 6.79, 6.463], [9.158, 2.983, 11.089], [3.045, 9.826, 7.679], [9.927, 9.384, 7.005], [4.504, 6.589, 10.06], [8.284, 3.799, 7.428], [3.494, 8.307, 15.212], [2.066, 2.291, 16.132], [10.483, 0.13, 6.132], [9.04, 6.31, 12.123], [7.74, 1.018, 6.014], [6.879, 6.454, 7.158], [4.402, 2.863, 6.174], [0.426, 1.409, 7.002], [1.118, 3.125, 11.517], [3.821, 6.833, 6.446], [3.861, 0.31, 5.403], [4.8, 1.409, 12.058], [1.706, 3.951, 13.929], [8.003, 7.577, 6.829], [0.567, 2.962, 7.393], [3.082, 6.84, 7.924], [0.12, 2.393, 10.463], [7.867, 2.301, 7.001], [8.279, 9.181, 9.026], [9.19, 0.723, 5.26], [6.716, 6.516, 8.777], [3.444, 5.372, 5.819], [4.472, 10.071, 8.453], [1.948, 3.514, 6.819], [6.776, 9.5, 13.947], [4.34, 0.065, 9.945], [2.856, 9.693, 6.049], [1.715, 6.589, 15.607], [7.89, 1.364, 13.487], [3.382, 5.799, 9.121], [6.596, 8.152, 10.761], [1.96, 1.035, 15.058], [8.104, 3.951, 9.02], [0.556, 2.949, 9.011], [3.469, 4.04, 6.769], [8.429, 6.914, 13.534], [7.447, 10.14, 6.796], [9.195, 7.555, 11.053], [5.277, 3.015, 11.952], [0.033, 0.834, 10.726], [4.048, 10.501, 11.507], [5.764, 3.187, 13.499], [3.98, 4.497, 8.274], [5.157, 0.792, 7.627], [2.106, 5.555, 10.003], [8.374, 9.844, 11.74], [2.313, 7.54, 14.325], [7.414, 4.981, 6.733], [8.122, 8.71, 10.59], [7.954, 5.27, 11.445], [7.919, 4.897, 19.445], [0.927, 1.359, 13.787], [6.58, 7.655, 17.965], [7.857, 3.66, 17.978], [6.112, 0.776, 19.789], [6.264, 3.615, 19.991], [7.946, 9.097, 18.015], [7.87, 4.802, 15.183], [4.209, 1.02, 18.188], [9.643, 0.87, 19.681], [2.763, 9.939, 23.577], [6.057, 5.999, 19.019], [2.761, 3.255, 22.051], [2.82, 2.47, 18.043], [6.26, 8.504, 22.057], [9.779, 8.028, 18.032], [4.511, 7.1, 21.571], [6.302, 8.734, 19.937], [9.763, 9.935, 23.582], [8.011, 9.622, 21.764], [2.76, 1.879, 23.524], [2.783, 9.351, 20.005], [9.77, 0.925, 16.27], [4.513, 0.59, 23.149], [5.88, 4.148, 15.167], [6.164, 2.284, 18.255], [2.762, 7.129, 23.526], [1.012, 9.622, 21.761], [1.014, 7.102, 21.57], [8.413, 6.562, 18.469], [1.011, 4.372, 21.758], [6.261, 3.256, 22.051], [8.012, 0.588, 23.15], [2.759, 4.687, 23.578], [8.01, 7.102, 21.571], [3.052, 6.17, 18.982], [4.51, 1.851, 21.567], [8.012, 5.839, 23.15], [1.014, 1.85, 21.566], [9.762, 3.255, 22.051], [9.767, 8.868, 19.955], [6.263, 4.684, 23.58], [4.044, 4.719, 15.684], [4.511, 5.839, 23.152], [8.013, 1.851, 21.567], [2.149, 4.595, 15.673], [1.012, 5.838, 23.149], [9.762, 7.126, 23.524], [0.901, 10.28, 19.681], [4.512, 4.373, 21.763], [4.52, 3.706, 18.105], [9.762, 8.505, 22.055], [4.675, 8.542, 17.912], [4.515, 9.625, 21.76], [9.762, 1.875, 23.52], [9.853, 4.154, 19.787], [2.763, 8.505, 22.054], [4.627, 9.909, 19.428], [1.012, 0.59, 23.147], [5.968, 2.457, 16.205], [4.485, 4.948, 19.624], [1.32, 1.45, 18.697], [6.261, 9.933, 23.585], [6.014, 6.049, 14.06], [9.762, 4.685, 23.578], [2.71, 3.664, 19.925], [7.909, 10.352, 19.592], [3.169, 6.581, 13.313], [1.188, 5.102, 19.371], [6.263, 1.873, 23.518], [8.012, 4.373, 21.761], [6.259, 7.124, 23.526], [2.58, 7.782, 17.43], [1.275, 8.351, 13.433], [1.422, 4.132, 17.623], [1.058, 9.177, 18.066], [9.617, 2.169, 17.96], [5.078, 7.976, 13.765], [7.769, 1.144, 18.028], [3.899, 3.822, 11.799], [4.512, 9.205, 12.229], [1.973, 5.25, 12.021], [0.665, 6.609, 18.259], [5.714, 0.997, 14.455], [1.35, 10.136, 15.586], [7.051, 7.223, 16.036], [9.737, 3.014, 13.368], [3.426, 1.042, 14.412], [9.811, 8.592, 16.152], [0.571, 10.053, 12.348], [2.642, 2.253, 12.679]]}, "run_times": ["melt and quench of 2 cells with the learned potential PET-MAD, 64 runs (163 atoms): 2,431 to 6,362 s each on 4 vCPUs (AMD EPYC, Intel Xeon).", "r²SCAN relaxation, 128 runs (163 atoms): 152 to 1,458 s each on 16 vCPUs (AMD EPYC, Intel Xeon).", "HSE06 single point, 4 runs (163 atoms): 861 to 1,273 s each on 16 vCPUs (AMD EPYC, Intel Xeon)."]}